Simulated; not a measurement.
{"formula": "NiFe2(PO4)2", "space_group": "P2_1/c", "property": "magnetic ground state among collinear orders", "method": {"name": "r²SCAN+U (U = 2.4 eV on Ni and 2.5 eV on Fe)", "program": "dft", "known_error": "On oxides and halides with a U in our tests, it told rightly whether a magnet has a net moment or is an antiferromagnet in 158 of 184, missed measured ordered moments by 0.3 μB on average, and gave an order to 10 of 11 that really have none. Its competing phases and elements may have used one too. Put on one zero, their energies agreed within 0.13 meV per atom in nine of ten, but about one magnetic run in fifty ended in another state."}, "notes": ["The moments are spins alone, and a site's is that within a sphere whose radius is about 0.4 of its atom's shortest bond.", "A label such as O1 counts that element's sites, in the structure's order.", "In our tests on oxides, the gap in r²SCAN with a U missed measured ones by 0.5 eV on average, and was about as often too wide as too narrow."], "caution": "Some of these results are doubtful; see the notes after them.", "values": {"magnetic_order": "ferrimagnetic", "kind_of_order_is_decided_in_this_method": false, "net_moment_μB_per_formula_unit": 2.0, "magnetisation_T": 0.16, "site_moments_μB": {"Ni": 1.71, "Fe": [3.45, -3.45], "O1": 0.03, "O2": [0.05, 0.01], "O3": [0.05, 0.01]}, "list_of_orders": [{"order": "the ground state's order (spins opposed in half of the Fe–Ni pairs at 3.36 Å, half at 3.55 Å, all of the Fe–Fe pairs at 5.40 Å and none of the Ni–Ni pairs at 5.71 Å)", "energy_meV_per_magnetic_atom": -10.1}, {"order": "spins opposed in half of the Fe–Ni pairs at 3.36 Å, half at 3.55 Å, all of the Fe–Fe pairs at 5.40 Å and all of the Ni–Ni pairs at 5.71 Å", "energy_meV_per_magnetic_atom": -10.1}, {"order": "spins opposed in none of the Fe–Ni pairs at 3.36 Å, all at 3.55 Å, none of the Fe–Fe pairs at 5.40 Å and all of the Ni–Ni pairs at 5.71 Å", "energy_meV_per_magnetic_atom": -10.0}, {"order": "spins opposed in all of the Fe–Ni pairs at 3.36 Å, all at 3.55 Å, all of the Fe–Fe pairs at 5.40 Å and none of the Ni–Ni pairs at 5.71 Å", "energy_meV_per_magnetic_atom": -9.4}, {"order": "Fe opposed to Ni (spins opposed in all of the Fe–Ni pairs at 3.36 Å, all at 3.55 Å, none of the Fe–Fe pairs at 5.40 Å and none of the Ni–Ni pairs at 5.71 Å)", "energy_meV_per_magnetic_atom": -4.5}, {"order": "parallel spins", "energy_meV_per_magnetic_atom": 0}]}, "structure": {"cell": {"a": 6.035, "b": 4.713, "c": 10.406, "beta": 90.81}, "sites": [["Ni", "2a", 0, 0, 0], ["Fe", "4e", 0.2637, 0.0241, 0.718], ["P", "4e", 0.2375, 0.5746, 0.9027], ["O", "4e", 0.0272, 0.7264, 0.8413], ["O", "4e", 0.2202, 0.2485, 0.399], ["O", "4e", 0.2442, 0.6949, 0.0402], ["O", "4e", 0.4289, 0.6829, 0.8204]], "relaxed_in": "r²SCAN+U (U = 2.4 eV on Ni and 2.5 eV on Fe)", "starting_structure": "a calculated one from the Materials Project"}, "ground_state": {"method": "r²SCAN+U", "program": "dft", "energy_above_hull_meV_per_atom": 0}, "notes_on_the_results": {"notes": ["By their coarse meshes of k-points, the list's energies can be several meV off.", "The magnetic order is undecided, since the lowest states are too close to rank with confidence. One of them has opposed spins and no net moment, and the values are for another. Spins are opposed in half of the Fe–Ni pairs at 3.36 Å and in half at 3.55 Å.", "This is the lowest state found from 19 collinear starts. The list's distances and energies, per Ni or Fe atom, are from rougher runs with fewer k-points, on the structure relaxed from parallel spins. With the full k-points, and relaxed only where that promised a gain, this state lies 10.1 meV per Ni or Fe atom below parallel spins. Relaxing this order promised next to no gain, so its structure is the one to which the parallel start relaxed. The list leaves out further states, from −8.6 up.", "The electrons with a U may settle in several states, and this is the lowest that a search found in this cell."]}}